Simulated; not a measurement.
{"formula": "NaVO3", "space_group": "Pnma", "property": "band gap", "method": {"name": "HSE06, without phonons or spin–orbit coupling, but for the values that name the coupling", "program": "dft"}, "notes": ["HSE06's band edges were sought on its k-mesh, at points where the ground state's bands lie at or near their edges, and where its own levels pointed to a narrower gap. So a place that symmetry doesn't fix is usually taken from those bands, and is only rough.", "Coordinates of k are in the reciprocal axes of the conventional cell.", "The remaining notes are on the crystal's structure and ground state.", "A real form can lie above another if it is made at high pressure or temperature. DFT can also misrank two forms, as r²SCAN puts rutile above anatase, and hcp Co above bcc."], "values": {"band_gap_eV": 4.65, "gap_type": "indirect", "valence_top_at": "near k = (0, 0.33, 0)", "conduction_bottom_at": "near k = (0.12, 0.45, 0)", "least_direct_gap_eV": 4.71, "least_direct_gap_at": "near k = (0, 0.41, 0)", "band_gap_with_spin_orbit_eV": 4.65}, "measured": ["Measured on NaVO3 (C2/c): band gap 3.1 eV (powder, 295 K, diffuse reflectance)."], "structure": {"cell": {"a": 14.3, "b": 3.591, "c": 5.336}, "sites": [["Na", "4c", 0.1722, 0.25, 0.1171], ["V", "4c", 0.4142, 0.25, 0.0749], ["O", "4c", 0.0524, 0.25, 0.4997], ["O", "4c", 0.3152, 0.25, 0.9128], ["O", "4c", 0.3893, 0.25, 0.373]], "relaxed_in": "r²SCAN", "starting_structure": "a measured one from the Crystallography Open Database"}, "ground_state": {"method": "r²SCAN", "program": "dft", "energy_above_hull_meV_per_atom": 10, "band_gap_eV": 3.37, "magnetic_order": "none"}, "notes_on_the_results": {"notes": ["At their nearest, the two edges' k-points lie 0.21 Å⁻¹ apart.", "Spin–orbit coupling doesn't change the gap in r²SCAN on this structure, and so is taken not to change HSE06's.", "The remaining notes are on the crystal's structure and ground state.", "The crystal lies 10 meV per atom above another structure of this formula, one from the Materials Project in space group C2/c."], "on_the_method": {"known_error": "In our tests on 35 oxides of early transition metals to which it gave over 4 eV, HSE06's gap was always wider than the measured one, mostly an edge of absorption, by 1.0 eV on average."}}, "run_times": {"this_property": ["HSE06 single point with band energies (20 atoms, 24 k-points, bands at 7 k-points): 25 s on 16 vCPUs (AMD EPYC).", "r²SCAN+SOC single point with band energies (20 atoms, 40 k-points, with a search for the band edges over many further k-points): 11 s on 16 vCPUs (AMD EPYC).", "Together these used 9.6 vCPU-minutes.", "Of these, the runs added for a study of the band edges with spin–orbit coupling (methods run: r²SCAN+SOC) used 2.9 vCPU-minutes.", "A calculation may also rest on runs that weren't added for it."]}}